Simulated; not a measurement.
{"formula": "(VO)2(SeO3)2·5H2O", "space_group": "C2/c", "property": "band gap", "method": {"name": "HSE06, without phonons or spin–orbit coupling", "program": "dft", "known_error": "In our tests on seven magnetic oxides of Ti or V, HSE06's gap was 0.9 to 2.2 eV wider than the measured one."}, "notes": ["Excitations within a partly filled d shell can absorb light far below this gap.", "Coordinates of k are in the reciprocal axes of the conventional cell.", "The remaining notes are on the crystal's structure and ground state.", "r²SCAN+U+rVV10 can choose the wrong magnetic order, or give one to a crystal that really has none.", "A U can give moments to a compound with one d electron that really has none, as it does the metal SrVO₃, and VO₂, whose ions really pair."], "values": {"band_gap_eV": 3.8, "gap_type": "indirect, but nearly direct", "valence_top_at": "zone-boundary point k = (0.5, 0.5, −0.5)", "conduction_bottom_at": "Γ", "least_direct_gap_eV": 3.82, "least_direct_gap_at": "zone-boundary point k = (0.5, 0.5, −0.5)", "sizes_of_the_largest_moments_within_atomic_spheres_μB": {"V": 0.72}}, "structure": {"cell": {"a": 18.486, "b": 6.236, "c": 10.374, "beta": 115.77}, "sites": [["V", "8f", 0.1359, 0.1972, 0.1031], ["H", "8f", 0.0157, 0.3369, 0.8765], ["H", "8f", 0.0285, 0.1891, 0.5536], ["H", "8f", 0.0453, 0.3926, 0.2631], ["H", "8f", 0.1357, 0.0177, 0.8495], ["H", "8f", 0.1882, 0.2261, 0.8767], ["Se", "8f", 0.2004, 0.2912, 0.6093], ["O", "4e", 0, 0.4862, 0.25], ["O", "8f", 0.0232, 0.2138, 0.9423], ["O", "8f", 0.1177, 0.232, 0.2413], ["O", "8f", 0.1239, 0.1205, 0.5924], ["O", "8f", 0.1435, 0.4895, 0.0422], ["O", "8f", 0.1652, 0.1253, 0.9214], ["O", "8f", 0.2442, 0.342, 0.7907]], "relaxed_in": "r²SCAN+U+rVV10 (U = 1 eV on V)", "starting_structure": "a measured one from the Crystallography Open Database"}, "ground_state": {"method": "r²SCAN+U+rVV10", "program": "dft", "energy_above_hull_meV_per_atom": 0, "band_gap_eV": 2.21, "magnetic_order": "antiferromagnetic"}, "run_times": {"this_property": ["HSE06 single point with band energies (54 atoms, 16 k-points, bands at 6 k-points, spin-polarised): 2.0 min on 16 vCPUs (AMD EPYC)."]}}